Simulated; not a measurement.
{"formula": "Ba8Ag5Au", "space_group": "I-4", "property": "plasma frequency and Fermi velocity", "method": {"name": "r²SCAN", "program": "The DFT code and BoltzTraP2 26.3.1", "known_error": "In our tests on 28 metals, its plasma frequencies missed the measured ones by 13% in the median and were mostly too high, most of all in the magnets Fe and FeSn, at 1.7 and 2.6 times the measured."}, "notes": ["BoltzTraP2 interpolated the bands from 1026 irreducible k-points. The sums over the Fermi surface are at 300 K, without spin–orbit coupling. The plasma frequency is Drude's, unscreened. All electrons are taken to have one mean free path λ, which isn't calculated. Correlations that make electrons heavier are left out."], "values": {"plasma_frequency_eV": 1.9, "rms_fermi_velocity_1e5_m_per_s": 2.24, "resistivity_times_mean_free_path_1e-16_ohm_m2": 32.6, "lowest_plasma_frequency_eV": 1.89, "highest_plasma_frequency_eV": 1.9, "resistivity_times_mean_free_path_along_best_axis_1e-16_ohm_m2": 32.4, "resistivity_times_mean_free_path_along_worst_axis_1e-16_ohm_m2": 33.0}, "structure": {"cell": {"a": 10.285, "c": 10.333}, "sites": [["Ba", "8g", 0.0625, 0.1917, 0.3108], ["Ba", "8g", 0.0625, 0.3149, 0.9403], ["Ag", "2a", 0, 0, 0], ["Ag", "8g", 0.1237, 0.25, 0.6261], ["Au", "2c", 0, 0.5, 0.25]], "relaxed_in": "r²SCAN", "starting_structure": "a calculated one from the Alexandria database"}, "ground_state": {"method": "r²SCAN", "program": "dft", "energy_above_hull_meV_per_atom": 39, "magnetic_order": "none"}, "notes_on_the_results": {"notes": ["The plasma frequency is 1.89 eV in the ab plane and 1.90 along c, with a root mean square of 1.90. On their own k-mesh, these sums have 1.08 states per eV and atom at the Fermi level.", "The resistivity times λ is 32.4 × 10⁻¹⁶ Ω m² in the ab plane and 33.0 along c, with a harmonic mean of 32.6."]}, "run_times": {"this_property": ["r²SCAN single point with band energies, 9 runs (14 atoms, 96 k-points): from 26 s (bands at 32 k-points) to 6.5 min (bands at 1,026 k-points) on 16 vCPUs, summing to 16 min.", "BoltzTraP2, band interpolation and Boltzmann transport, 5 runs (14 atoms, 8 bands): from 3 s (32 irreducible k-points) to 8 s (1,026 irreducible k-points) on 4 vCPUs (AMD EPYC), summing to 21 s.", "Together these used 4.2 vCPU-hours."]}}